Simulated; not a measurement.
{"formula": "Sr2AuRhO6", "space_group": "C2/m", "property": "electric field gradients and quadrupole couplings", "method": {"name": "r²SCAN", "program": "dft", "known_error": "These runs use the DFT code's usual PAW data, as the ground state did."}, "notes": ["The gradients are for atoms at rest. Vzz is the tensor's principal value of largest size. A coupling is the size of eQVzz/h, for the isotope's tabulated quadrupole moment Q (Stone, IAEA, INDC(NDS)-0833, 2021). A site's number counts its element's sites in the structure's order.", "Spin–orbit coupling is left out, which can move the gradients at and beside Au. In our tests it moved some heavy elements' by next to nothing, and Bi's in Bi₂Se₃ by over half.", "The gradients are those of the magnetic state, whose order, uneven filling of the orbitals or slight distortion can give a site a gradient or an asymmetry that the structure's symmetry forbids. Where it makes a site's atoms differ, the largest is given. An NQR line leaves out the hyperfine field of that order, which would split it.", "The remaining notes are on the crystal's structure and ground state.", "The magnetic orders were compared without spin–orbit coupling, which is strong on Rh, and can change which is lowest.", "r²SCAN can choose the wrong magnetic order, or give one to a crystal that really has none."], "caution": "Some of these results are doubtful; see the notes after them.", "values": {"sites": {"Sr": {"Vzz_1e21_V_per_m2": -8.63, "asymmetry": 0.49, "isotope": "87Sr", "quadrupole_coupling_size_MHz": 63.6, "highest_NQR_line_MHz": 10.4}, "Au": {"Vzz_1e21_V_per_m2": 28.7, "asymmetry": 0.23, "Vzz_axis": "at 88° to its shortest bond (to O)", "isotope": "197Au", "quadrupole_coupling_size_MHz": 380, "highest_NQR_line_MHz": 192}, "Rh": {"Vzz_1e21_V_per_m2": -2.85, "asymmetry": 0.09}, "O1": {"Vzz_1e21_V_per_m2": 2.77, "asymmetry": 0.36, "isotope": "17O", "quadrupole_coupling_size_MHz": 1.72, "highest_NQR_line_MHz": 0.502}, "O2": {"Vzz_1e21_V_per_m2": 14.7, "asymmetry": 0.9, "isotope": "17O", "quadrupole_coupling_size_MHz": 9.08, "highest_NQR_line_MHz": 2.44}}}, "structure": {"cell": {"a": 10.674, "b": 5.41, "c": 5.145, "beta": 111.67}, "sites": [["Sr", "4i", 0.2313, 0, 0.7111], ["Au", "2a", 0, 0, 0], ["Rh", "2d", 0, 0.5, 0.5], ["O", "4i", 0.3273, 0, 0.2266], ["O", "8j", 0.0773, 0.2467, 0.3068]], "relaxed_in": "r²SCAN", "starting_structure": "a calculated one from the Alexandria database"}, "ground_state": {"method": "r²SCAN", "program": "dft", "energy_above_hull_meV_per_atom": 60, "magnetic_order": "antiferromagnetic", "kind_of_order_is_decided_in_this_method": false}, "notes_on_the_results": {"notes": ["By Löwdin's projections in the DFT code, Au's d orbitals hold 8.98 electrons, and dxy + dx²−y² − (dxz + dyz)/2 − dz² is −0.61, with z along the axis of Vzz. These counts move charge from anions to cations, so they compare only between sites with like neighbours, and to about 0.03 electron. A positive imbalance makes Vzz more positive, but uneven p orbitals, which aren't counted, often outweigh it.", "The gradient at Au is less sure than the known error says. Those of linear gold(I) were 11 to 38% too small, and those of square-planar gold(III) up to 1.9 mm/s off, most of all where the measured one is near zero.", "Where the asymmetry is near 1, Vzz's sign and axis say little.", "The remaining notes are on the crystal's structure and ground state.", "The magnetic order is undecided, since the lowest states are too close to rank with confidence.", "The gap depends on the order: in r²SCAN and on the same k-points, another state, with a net moment of 2.0 μB per formula unit, has a gap that is 0.11 eV narrower.", "Without a U, the gap in r²SCAN of a compound with moments on an open d shell can be several times too narrow."]}, "run_times": {"this_property": ["r²SCAN single point with electric field gradients (20 atoms, 150 k-points, spin-polarised): 1.8 min on 4 vCPUs (Intel Xeon).", "r²SCAN single point (20 atoms, 150 k-points, spin-polarised): 38 s on 16 vCPUs (AMD EPYC).", "Together these used 17 vCPU-minutes."]}}